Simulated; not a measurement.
{"formula": "V2RhIr", "space_group": "Amm2", "property": "magnetic moments under pressure", "method": {"name": "r²SCAN, from cells of slightly less and more volume with the shape and atoms relaxed, at 0 K", "program": "dft", "known_error": "In our tests of r²SCAN on three strongly magnetic metals, the net moment's fall with pressure was within 12% of the measured one in two of them, but three times too small in YFe₂, and in 29 crystals whose d ln m/d ln V was 1 or more, another meta-GGA found no magnetic order in half, and typically differed by a factor of two in the rest."}, "notes": ["The values leave out spin–orbit coupling."], "caution": "The crystal's structure or ground state is in some doubt; see the notes after the results.", "values": {"log_moment_slope_with_log_volume": 19.4, "hydrostatic_bulk_modulus_GPa": 250}, "structure": {"cell": {"a": 2.802, "b": 5.744, "c": 6.715}, "sites": [["V", "4d", 0, 0.2046, 0], ["Rh", "2b", 0.5, 0, 0.2846], ["Ir", "2b", 0.5, 0, 0.7178]], "relaxed_in": "r²SCAN", "starting_structure": "a calculated one from the Open Quantum Materials Database"}, "ground_state": {"method": "r²SCAN", "program": "dft", "energy_above_hull_meV_per_atom": 0, "magnetic_order": "antiferromagnetic", "kind_of_order_is_decided_in_this_method": false}, "notes_on_the_results": {"notes": ["With 2% less and more volume (steps of 0.02 in ln V), and the shape and atoms relaxed, in the same magnetic order, the pressure changes by +5.21 and −4.77 GPa, which is a bulk modulus of 250 GPa. Each 1% of volume changes a by 0.34%, b by 0.32% and c by 0.34%.", "The integral of the spin density's size, which is 0.23 μB per atom, changes by −46.07% when squeezed and by +31.53% when stretched, so d ln m/d ln V is 19.40.", "The remaining notes are on the crystal's structure and ground state.", "The magnetic order is undecided, since the lowest states are too close to rank with confidence. DFT often gives a metal weak moments that the real one lacks, so this one's may not be real."]}, "run_times": {"this_property": ["r²SCAN relaxation in a fixed cell, 7 runs (4 atoms, 4,000 k-points, spin-polarised): from 41 s (1 step) to 2.2 min (3 steps) on 16 vCPUs (AMD EPYC), summing to 9.2 min."]}}